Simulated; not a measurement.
{"formula": "V7Fe6", "space_group": "R-3m", "property": "plasma frequency and Fermi velocity", "method": {"name": "r²SCAN", "program": "The DFT code and BoltzTraP2 26.3.1", "known_error": "In our tests on 28 metals, its plasma frequencies missed the measured ones by 13% in the median and were mostly too high, most of all in the magnets Fe and FeSn, at 1.7 and 2.6 times the measured."}, "notes": ["BoltzTraP2 interpolated the bands from 1008 irreducible k-points. The sums over the Fermi surface are at 300 K, without spin–orbit coupling. The plasma frequency is Drude's, unscreened. All electrons are taken to have one mean free path λ, which isn't calculated. Correlations that make electrons heavier are left out.", "These are the figures of the magnetic order that is given, and can change much with that order.", "The remaining notes are on the crystal's structure and ground state.", "r²SCAN puts the magnetic metals Cr, Fe and Co too low in energy beside many of their compounds, so one that has been made can seem unstable, most of all where that element is among its competing phases.", "r²SCAN can give a metal moments that are too large, or that the real one lacks, and can choose the wrong order."], "caution": "The crystal's structure or ground state is in some doubt; see the notes after the results.", "structure": {"cell": {"a": 4.685, "c": 25.287}, "sites": [["V", "3a", 0, 0, 0], ["V", "6c", 0, 0, 0.1665], ["V", "6c", 0, 0, 0.3508], ["V", "6c", 0, 0, 0.4547], ["Fe", "18h", 0.1637, 0.8363, 0.7443]], "relaxed_in": "r²SCAN", "starting_structure": "a guess, made by putting other elements into another crystal's structure, and relaxing or resizing it with learned potentials"}, "values": {"plasma_frequency_eV": 2.79, "rms_fermi_velocity_1e5_m_per_s": 2.04, "resistivity_times_mean_free_path_1e-16_ohm_m2": 14.5, "lowest_plasma_frequency_eV": 2.62, "highest_plasma_frequency_eV": 3.1, "resistivity_times_mean_free_path_along_best_axis_1e-16_ohm_m2": 12.3, "resistivity_times_mean_free_path_along_worst_axis_1e-16_ohm_m2": 16.0, "spin_polarisation_of_current_percent": 2}, "ground_state": {"method": "r²SCAN", "program": "dft", "energy_above_hull_meV_per_atom": 107, "magnetic_order": "ferrimagnetic", "kind_of_order_is_decided_in_this_method": false}, "notes_on_the_results": {"notes": ["The plasma frequency is 2.62 eV in the ab plane and 3.10 along c, with a root mean square of 2.79.", "The resistivity times λ is 16.0 × 10⁻¹⁶ Ω m² in the ab plane and 12.3 along c, with a harmonic mean of 14.5.", "The mean plasma frequency is 1.99 eV for the majority spin and 1.96 eV for the minority spin, which add in squares. In these sums the two spins have 0.48 and 0.40 states per eV and atom, with root-mean-square velocities of 1.98 and 2.12 × 10⁵ m/s. With one relaxation time, the current's spin polarisation is 2%, in favour of the majority spin.", "The remaining notes are on the crystal's structure and ground state.", "The magnetic order is undecided, since the lowest states are too close to rank with confidence."]}, "run_times": {"this_property": ["r²SCAN single point with band energies, 9 runs (13 atoms, 578 k-points, spin-polarised): from 19 s (bands at 58 k-points) to 54 s (bands at 336 k-points) on 16 vCPUs, summing to 5.8 min.", "BoltzTraP2, band interpolation and Boltzmann transport, 4 runs (13 atoms, 19 bands): from 5 s (58 irreducible k-points) to 12 s (1,008 irreducible k-points) on 4 vCPUs (AMD EPYC), summing to 31 s.", "Together these used 96 vCPU-minutes."]}}